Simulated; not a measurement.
{"formula": "La3Cu2Au", "space_group": "P-3m1", "property": "optical response and colour of a metal", "method": {"name": "r²SCAN", "program": "dft", "known_error": "In our tests on 21 metals, its reflectance near 633 nm missed the measured one by 4 percentage points in the median, but by 19 to 28 in copper, TiN and AuAl₂, and in an earlier test by 38 in VN."}, "notes": ["The spectrum is that of independent particles, without local fields or spin–orbit coupling. The free electrons' damping isn't calculated, but taken as 0.1 eV. The transitions between bands are smeared by 0.1 eV, and their lifetimes, which would smooth peaks and dips, are left out.", "A reflectance is a flat surface's at normal incidence, and the colour is that of its mirror reflection in daylight. They and ε are means over polarisations. The film is free-standing and has that mean ε, and the sunlight is AM1.5G. The sphere is far smaller than the wavelength, and a value for a range is a mean over photon energy. The dip is the lowest clear local minimum from 390 to 750 nm, and its place is only rough.", "r²SCAN puts the filled d bands of Cu too high, so any transitions from them begin too low, in a true metal by some tenths of an eV. r²SCAN misplaces the f levels of La, so the transitions from or to them are unreliable.", "The lowest plasmon is taken as the first energy at which ε₁ rises through zero with an ε₂ under 2, or under 5 if that zero is sharp. The strongest peak of energy loss can lie far higher. Over 8 eV ε₁ often grazes zero, so the plasmon can be many eV wide, and another zero could have counted. Its energy hasn't been tested against measurement."], "values": {"unscreened_plasma_energy_of_free_electrons_eV": 4.91, "polarisation_of_plasmon_and_onset": "none, as they are those of the mean ε", "lowest_plasmon_eV": 10.48, "interband_onset_eV": null, "reflectance_percent": {"450 nm": 47, "550 nm": 56, "633 nm": 52, "650 nm": 52}, "permittivity_at_633_nm": {"ε1": -2.0, "ε2": 16}, "dip_in_reflectance": {"wavelength_nm": 690, "reflectance_percent": 52}, "interband_ε2": {"0.5 eV": 42, "0.75 eV": 29, "1 eV": 22, "1.25 eV": 18, "1.5 eV": 13, "2 eV": 15, "3 eV": 7.5, "5 eV": 6.8}, "plasmonic_quality_−ε1/ε2_at_633_nm": 0.13, "colour_CIELAB": {"L*": 79, "a*": -8, "b*": 6, "C*": 10}, "sunlight_absorbed_by_an_opaque_piece_percent": 40, "daylight_through_a_10_nm_film_percent": 29, "width_of_hyperbolic_range_eV": 0.0, "absorption_of_a_small_sphere_in_water_um2_per_um3": {"400 to 700 nm": 25, "700 to 1350 nm": 7.7}, "mean_interband_ε2_from_800_to_2500_nm": 23}, "structure": {"cell": {"a": 5.216, "c": 6.453}, "sites": [["La", "1a", 0, 0, 0], ["La", "2d", "1/3", "2/3", 0.328], ["Cu", "2d", "1/3", "2/3", 0.8524], ["Au", "1b", 0, 0, 0.5]], "relaxed_in": "r²SCAN", "starting_structure": "a calculated one from the Alexandria database"}, "ground_state": {"method": "r²SCAN", "program": "dft", "energy_above_hull_meV_per_atom": 63, "magnetic_order": "none"}, "notes_on_the_results": {"notes": ["The free electrons' plasma energy is 4.91 eV (4.9 across c and 5.0 along c). The mean ε₁ first rises through zero at 3.67 eV, but with an ε₂ of 6.2 that is too damped to count as a plasmon. The lowest zero that is sharp, or has little loss, is the plasmon at 10.48 eV.", "Up to 8 eV, the mean ε₂ of the transitions between bands has local peaks of 9.5 at 4.5 eV and 11 at 5.3 eV. It is already over 1 at 0.3 eV, the lowest energy that is looked at, so no onset is given. A clear window, in which it stays under 1 just above the plasmon, is looked for only where the plasmon lies under 5 eV.", "Between 0.5 and 5 eV, a small sphere of it in water absorbs with its most prominent peak at 4.92 eV, where its cross-section for each volume is 63 μm² per μm³ and ε is −0.78 + 7.0i for the polarisation that absorbs most. The sphere's plasmon needs ε₁ near −3.5 and a small ε₂.", "From 4.90 eV to 5.02 eV, ε₁ is negative for one polarisation and positive for another. But to count as hyperbolic it has to be larger in size than ε₂ in both, and no such range is 0.05 eV wide. Within that stretch it comes nearest at 4.98 eV, where ε is −0.40 + 6.7i across c and 0.37 + 7.0i along c."]}, "run_times": {"this_property": ["r²SCAN single point with independent-particle optics (6 atoms, 525 k-points, 125 bands, k·p interpolation between the k-points): 76 s on 4 vCPUs (AMD EPYC)."]}}